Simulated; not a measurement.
{"conductor": "TaN (WC type)", "space_group": "P-6m2 (187)", "shape": "a free-standing (11-20) film", "atoms_in_the_bare_cut's_repeat": "Ta3N3", "nominal_thickness_nm_at_r²SCAN's_lattice": 0.44, "series": ["The (11-20) films of TaN (WC type)"], "about": "The ballistic conductance counts the channels that are open along the current, with the atoms at rest. It's the most that this perfect periodic structure could pass, with ideal contacts, and isn't a resistivity: a real line conducts far less once it's longer than a mean free path, and roughness can scatter its surface's states most.", "method": "Plane-wave PAW DFT in VASP, in r²SCAN, PBEsol and RPBE, at 450 eV, with the datasets N and Ta_pv, about 15 Å of vacuum and no dipole correction. The structure is r²SCAN's, and in PBEsol and RPBE it's scaled evenly to that method's own bulk volume, without being relaxed again. The self-consistent run, which gives the work function, has a Gaussian smearing of 0.06 eV, and k-points that span 60 Å or more. In its fixed potential we took the bands and their slopes at 2820 k-points in r²SCAN, on a mesh that is 4 times as fine near the Fermi level. Our own script then continued each level linearly across its cell of that mesh, found the chemical potential at 300 K, and averaged the number of open channels over the electrons' energies. The bulk's values are calculated likewise, along the same direction. The nominal thickness is that of a layer that holds the conductor's atoms at the bulk's mean volume for an atom. The excess energy is at 0 K, over as much of the bulk crystal as its atoms make. 1 fΩ m² is 10⁻¹⁵ Ω m², and one quantum is 77.5 µS.", "structure_found_by": "It's a flat cut through the crystal. It keeps r²SCAN's bulk lattice along its plane, in the shortest repeat. PBEsol relaxed all its atoms, both as cut and from a shaken start with no symmetry. The shaken one ended no lower, to within 4 meV, so r²SCAN then relaxed the other. Longer repeats and other packings weren't searched, so it needn't be the lowest form, and a real film might reconstruct or break up. r²SCAN's relaxation has 0.1 eV of smearing, and k-points that span 40 Å or more. With those it also tried a start with parallel moments and one with mixed signs. The cell is 0.246 eV lower with moments, so it was relaxed again with them, and the other methods start from those. Each method's final run also started from larger moments, whose state is taken, with no further relaxation, if it's over 3 meV lower. Another magnetic order may be lower still.", "tests": "Our sums gave free electrons' exact conductance within 1% in one, two and three dimensions, but they can miscount at a node or a small gap, usually upwards, unless the mesh there is very fine. Several metals' bulk conductances are within about 1% of those that a second code, our DFT code, gave by another method, and CoSi's and CuAl2's within 3%. A finer mesh moved most tested bulks' by at most about 1%. In seven films, of Cu, Ru, Mo, NiAl, MoP, CoSi and NbAs, a cutoff of 600 eV, 5 Å more vacuum, denser k-points or a finer mesh for the bands moved r²SCAN's conductance by at most 1.1%, its excess energy by 0.4% and its work function by 0.03 eV (0.7%). ", "lab_check": "The conductance hasn't been checked against measurements. The work functions missed our check, on 24 clean faces of ten elements, in films of 1.5 nm or more, against Derry, Kern and Worth's recommended values (as arXiv:1902.07811 quotes them). On average r²SCAN's were 0.28 eV (5.9%) off, PBEsol's 0.20 eV (4.2%) and RPBE's 0.41 eV (8.7%), mostly too low, where our mark was 5%. Their changes between faces were 38 to 43% off, against a mark of 35%, though about 89% had the right sign.", "doubts": ["Some of these results are doubtful; see the notes after them."], "results": {"r²SCAN": {"ballistic_conductance_along": {"[0001]": {"in_quanta_of_2e2_over_h_per_nm_of_width": 4.67, "per_area_of_the_cross_section_per_fOhm_m2": 0.822, "the_bulk's_per_fOhm_m2": 0.0236, "over_the_bulk's": 34.8, "quanta_with_the_chemical_potential_shifted_by_eV": {"-0.2": 4.36, "-0.1": 4.63, "+0.1": 4.72, "+0.2": 5.02}, "percent_in_the_up_spin": 51, "conductivity_over_the_bulk's_if_all_states_had_one_lifetime": 51.3}, "[1-100]": {"in_quanta_of_2e2_over_h_per_nm_of_width": 2.76, "per_area_of_the_cross_section_per_fOhm_m2": 0.485, "the_bulk's_per_fOhm_m2": 0.0358, "over_the_bulk's": 13.5, "quanta_with_the_chemical_potential_shifted_by_eV": {"-0.2": 2.84, "-0.1": 2.96, "+0.1": 2.91, "+0.2": 3.5}, "percent_in_the_up_spin": 35, "conductivity_over_the_bulk's_if_all_states_had_one_lifetime": 14.6}}, "density_of_states_at_the_chemical_potential_per_eV_and_atom_of_the_conductor": 0.376, "the_bulk's_density_of_states": 0.0277, "work_function_eV": 4.31, "excess_energy_eV_per_atom": 1.03, "excess_energy_per_nominal_surface_J_m2": 3.37, "moments_in_the_atoms'_spheres_muB": {"least": 0.0, "most": 0.47, "sum": 1.04}}, "PBEsol": {"lengths_scaled_by": 0.9952, "ballistic_conductance_along": {"[0001]": {"in_quanta_of_2e2_over_h_per_nm_of_width": 6.04, "per_area_of_the_cross_section_per_fOhm_m2": 1.07, "the_bulk's_per_fOhm_m2": 0.032, "over_the_bulk's": 33.4, "quanta_with_the_chemical_potential_shifted_by_eV": {"-0.2": 6.35, "-0.1": 6.25, "+0.1": 6.18, "+0.2": 6.16}, "percent_in_the_up_spin": 56, "conductivity_over_the_bulk's_if_all_states_had_one_lifetime": 44.0}, "[1-100]": {"in_quanta_of_2e2_over_h_per_nm_of_width": 4.03, "per_area_of_the_cross_section_per_fOhm_m2": 0.712, "the_bulk's_per_fOhm_m2": 0.0464, "over_the_bulk's": 15.4, "quanta_with_the_chemical_potential_shifted_by_eV": {"-0.2": 4.17, "-0.1": 4.26, "+0.1": 3.7, "+0.2": 3.28}, "percent_in_the_up_spin": 45, "conductivity_over_the_bulk's_if_all_states_had_one_lifetime": 15.4}}, "density_of_states_at_the_chemical_potential_per_eV_and_atom_of_the_conductor": 0.568, "the_bulk's_density_of_states": 0.0345, "work_function_eV": 4.4, "excess_energy_eV_per_atom": 1.056, "excess_energy_per_nominal_surface_J_m2": 3.49, "moments_in_the_atoms'_spheres_muB": {"least": 0.0, "most": 0.32, "sum": 0.7}}, "RPBE": {"lengths_scaled_by": 1.0087, "ballistic_conductance_along": {"[0001]": {"in_quanta_of_2e2_over_h_per_nm_of_width": 5.17, "per_area_of_the_cross_section_per_fOhm_m2": 0.901, "the_bulk's_per_fOhm_m2": 0.028, "over_the_bulk's": 32.2, "quanta_with_the_chemical_potential_shifted_by_eV": {"-0.2": 6.15, "-0.1": 5.65, "+0.1": 5.03, "+0.2": 5.33}, "percent_in_the_up_spin": 54, "conductivity_over_the_bulk's_if_all_states_had_one_lifetime": 46.3}, "[1-100]": {"in_quanta_of_2e2_over_h_per_nm_of_width": 3.18, "per_area_of_the_cross_section_per_fOhm_m2": 0.555, "the_bulk's_per_fOhm_m2": 0.0413, "over_the_bulk's": 13.4, "quanta_with_the_chemical_potential_shifted_by_eV": {"-0.2": 3.85, "-0.1": 3.43, "+0.1": 3.02, "+0.2": 3.3}, "percent_in_the_up_spin": 40, "conductivity_over_the_bulk's_if_all_states_had_one_lifetime": 14.7}}, "density_of_states_at_the_chemical_potential_per_eV_and_atom_of_the_conductor": 0.499, "the_bulk's_density_of_states": 0.034, "work_function_eV": 4.23, "excess_energy_eV_per_atom": 0.884, "excess_energy_per_nominal_surface_J_m2": 2.84, "moments_in_the_atoms'_spheres_muB": {"least": 0.0, "most": 0.41, "sum": 0.92}}, "PBEsol+SOC": {"no_result": "It's magnetic in PBEsol, and we added spin–orbit coupling only where there are no moments."}}, "agreement_on_the_conductance_per_area": {"[0001]": {"range_across_methods_as_percent_of_their_mean": 27, "it_is": "above the bulk's in every method"}, "[1-100]": {"range_across_methods_as_percent_of_their_mean": 39, "it_is": "above the bulk's in every method"}}, "inside_the_film": {"about": "In r²SCAN. The shares of the conductance along [0001] weigh each state by its projections on the atoms' spheres, which favour d orbitals.", "layers": 3, "spacings_of_the_top_layers_in_the_bulk_and_here_A": [[1.469, 1.374], [1.469, 1.374]], "percent_of_the_conductance_by_layer_from_the_top": [["TaN", 35.1], ["TaN", 29.9], ["TaN", 35.1]]}, "structure_in_r²SCAN": {"repeat_A": [[2.8862, 0.0, 0.0], [0.0, 5.0874, 0.0]], "currents'_directions": {"[0001]": [1.0, 0.0, 0.0], "[1-100]": [0.0, 1.0, 0.0]}, "atoms_A": [["N", 1.443, 3.484, 7.602], ["Ta", 0.0, -0.124, 7.549], ["N", 1.443, 0.87, 8.95], ["Ta", 0.0, 2.586, 8.95], ["N", 1.443, 3.484, 10.298], ["Ta", 0.0, -0.124, 10.351]], "their_moments_muB": [0.01, 0.47, 0.0, 0.09, 0.01, 0.47]}, "notes_on_the_results": {"doubts": ["It has moments in r²SCAN, unlike the bulk in these runs. r²SCAN tends to overestimate a metal's moments, so they may be too large or spurious."]}, "run_times": ["r²SCAN relaxation of a bulk crystal, in VASP, 2 runs (2 atoms): 12 to 44 s each on 16 vCPUs (AMD EPYC, Intel Xeon).", "r²SCAN bands of a bulk crystal, in VASP (2 atoms): 494 s on 16 vCPUs (AMD EPYC).", "PBEsol relaxation of a bulk crystal, in VASP, 2 runs (2 atoms): 13 to 15 s each on 16 vCPUs (Intel Xeon).", "PBEsol bands of a bulk crystal, in VASP (2 atoms): 133 s on 16 vCPUs (Intel Xeon).", "RPBE relaxation of a bulk crystal, in VASP, 2 runs (2 atoms): 20 to 30 s each on 16 vCPUs (AMD EPYC).", "RPBE bands of a bulk crystal, in VASP (2 atoms): 160 s on 16 vCPUs (AMD EPYC).", "PBEsol bands with spin–orbit coupling of a bulk crystal, in VASP (2 atoms): 772 s on 16 vCPUs (AMD EPYC).", "PBEsol relaxation of a film, in VASP, 2 runs (6 atoms): 83 to 192 s each on 16 vCPUs (AMD EPYC, Intel Xeon).", "r²SCAN relaxation of a film, in VASP, 2 runs (6 atoms): 228 to 1,758 s each on 16 vCPUs (AMD EPYC).", "r²SCAN single point of a film, in VASP, 3 runs (6 atoms): 179 to 1,061 s each on 16 vCPUs (AMD EPYC, Intel Xeon).", "r²SCAN bands of a film, in VASP (6 atoms): 12,170 s on 16 vCPUs (AMD EPYC).", "r²SCAN single point of a bulk crystal, in VASP (2 atoms): 107 s on 16 vCPUs (AMD EPYC).", "PBEsol bands of a film, in VASP (6 atoms): 3,412 s on 16 vCPUs (AMD EPYC).", "PBEsol single point of a film, in VASP (6 atoms): 113 s on 16 vCPUs (AMD EPYC).", "PBEsol single point of a bulk crystal, in VASP (2 atoms): 25 s on 16 vCPUs (Intel Xeon).", "RPBE bands of a film, in VASP (6 atoms): 4,369 s on 16 vCPUs (AMD EPYC).", "RPBE single point of a film, in VASP (6 atoms): 170 s on 16 vCPUs (AMD EPYC).", "RPBE single point of a bulk crystal, in VASP (2 atoms): 40 s on 16 vCPUs (Intel Xeon)."]}